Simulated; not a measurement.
{"formula": "Y3Pt4Si4", "space_group": "Immm", "property": "electric field gradients and quadrupole couplings", "method": {"name": "r²SCAN", "program": "dft", "known_error": "These runs use's own PAW data, which differ from the ground state's."}, "notes": ["The gradients are for atoms at rest. Vzz is the tensor's principal value of largest size. A site's number counts its element's sites in the structure's order.", "Spin–orbit coupling is left out, which can move the gradients at and beside Pt. In our tests it moved some heavy elements' by next to nothing, and Bi's in Bi₂Se₃ by over half."], "caution": "Some of these results are doubtful; see the notes after them.", "structure": {"cell": {"a": 4.043, "b": 4.138, "c": 24.4}, "sites": [["Y", "2a", 0, 0, 0], ["Y", "4j", 0.5, 0, 0.3549], ["Pt", "4i", 0, 0, 0.2463], ["Pt", "4j", 0.5, 0, 0.0961], ["Si", "4i", 0, 0, 0.4516], ["Si", "4j", 0.5, 0, 0.1926]], "relaxed_in": "r²SCAN", "starting_structure": "a calculated one from the Alexandria database"}, "values": {"sites": {"Y1": {"Vzz_1e21_V_per_m2": 3.41, "asymmetry": 0.3}, "Y2": {"Vzz_1e21_V_per_m2": 2.02, "asymmetry": 0.04}, "Pt1": {"Vzz_1e21_V_per_m2": -7.9, "asymmetry": 0.21, "Vzz_axis": "along c"}, "Pt2": {"Vzz_1e21_V_per_m2": 35.1, "asymmetry": 0.24, "Vzz_axis": "along a"}, "Si1": {"Vzz_1e21_V_per_m2": -2.55, "asymmetry": 0.09}, "Si2": {"Vzz_1e21_V_per_m2": 2.09, "asymmetry": 0.81}}}, "ground_state": {"method": "r²SCAN", "program": "dft", "energy_above_hull_meV_per_atom": 14, "magnetic_order": "none"}, "notes_on_the_results": {"notes": ["By Löwdin's projections in the DFT code, Pt1's d orbitals hold 8.97 electrons, and dxy + dx²−y² − (dxz + dyz)/2 − dz² is −0.03, with z along the axis of Vzz; Pt2's d orbitals hold 8.99 electrons, and dxy + dx²−y² − (dxz + dyz)/2 − dz² is −0.15, with z along the axis of Vzz. These counts move charge from anions to cations, so they compare only between sites with like neighbours, and to about 0.03 electron. A positive imbalance makes Vzz more positive, but uneven p orbitals, which aren't counted, often outweigh it.", "The gradient at Pt1 and Pt2 is what is left of large parts that cancel.", "At Y1, Y2, Si1 and Si2, a coarser mesh of k-points may change the gradient by up to a quarter, or by 0.04 × 10²¹ V/m² where it is small.", "We haven't compared a gradient at Pt1 and Pt2 with measurement, so the known error doesn't cover it.", "Where the asymmetry is near 1, Vzz's sign and axis say little."]}, "run_times": {"this_property": ["r²SCAN single point with electric field gradients (11 atoms, 960 k-points): 77 s on 4 vCPUs (Intel Xeon).", "r²SCAN single point with electric field gradients on a coarser k-mesh as a check (11 atoms, 560 k-points): 56 s on 4 vCPUs (Intel Xeon).", "r²SCAN single point (11 atoms, 560 k-points): 13 s on 16 vCPUs (AMD EPYC).", "Together these used 12 vCPU-minutes."]}}